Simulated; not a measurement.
{"formula": "V2CrAs4", "space_group": "C2/m", "property": "orbital make-up of the electronic states", "method": {"name": "r²SCAN, with Löwdin's projections of the states", "program": "our DFT code", "known_error": "In our tests on 61 crystals, our DFT code and VASP agreed within 0.05 eV on a centre and 1 point on a share nine times in ten, but another choice of orbitals often changes a share by 10 to 60% of itself, and typically moves a centre by 0.1 eV, or by 0.3 for an early metal's d and 0.7 for a metal's p."}, "notes": ["Our DFT code projects the states on free atoms' orbitals, made orthogonal by Löwdin's method, and our own script averages over energy, so counts and shares are approximate.", "A shell's centre is the mean energy of the middle 80% of its filled states, over all its element's atoms, and its marks are the means around their 10% and 90% points. Its count includes its share of the bonds, so a formally empty shell has one too.", "Energies are from the Fermi level, and states are counted down to −17 eV. A shell may have gaps between its marks, so its centre is a mean and needn't be a level. Weight in a distant band can pull a mark far out, and the centre too.", "Densities of states are of both spins, and are converged to about 5%, except beside narrow peaks and in dips. Those at the Fermi level are averaged over about 0.1 eV, so beside a steep edge they take in its tail.", "The rest of the states lies in shells that aren't named, such as most elements' outer s, or in no orbital, as between the atoms. Most metals' empty p shells aren't projected on, so their neighbours' counts and shares take in part of that weight.", "The remaining notes are on the crystal's structure and ground state.", "r²SCAN puts the magnetic metals Cr, Fe and Co too low in energy beside many of their compounds, so one that has been made can seem unstable, most of all where that element is among its competing phases.", "r²SCAN can give a metal moments that are too large, or that the real one lacks, and can choose the wrong order."], "caution": "The crystal's structure or ground state is in some doubt; see the notes after the results.", "values": {"filled_shells": {"V 3d": {"electrons_per_atom": 3.9, "centre_eV": -2.09, "lower_mark_eV": -5.3, "upper_mark_eV": -0.5}, "Cr 3d": {"electrons_per_atom": 5.0, "centre_eV": -2.44, "lower_mark_eV": -5.4, "upper_mark_eV": -0.8}, "As 4s": {"electrons_per_atom": 1.7, "centre_eV": -11.12, "lower_mark_eV": -12.3, "upper_mark_eV": -8.1}, "As 4p": {"electrons_per_atom": 3.6, "centre_eV": -3.24, "lower_mark_eV": -5.4, "upper_mark_eV": -1.2}}, "states_at_the_fermi_level_per_eV_per_atom": 0.42, "mean_states_per_eV_per_atom_in_ranges_from_the_fermi_level": {"−1.5 to 0 eV": 0.6, "−0.3 to 0 eV": 0.37, "0 to 0.3 eV": 0.56, "0 to 1.5 eV": 0.79}, "shares_at_the_fermi_level_percent": {"V 3d": 55, "As 4p": 24, "Cr 3d": 16, "As 4s": 3, "the rest": 3}, "states_at_the_fermi_level_per_eV_per_atom_of_its_element": {"V 3d": 0.81, "Cr 3d": 0.48, "As 4s": 0.02, "As 4p": 0.17}}, "structure": {"cell": {"a": 13.142, "b": 3.455, "c": 5.974, "beta": 116.28}, "sites": [["V", "4i", 0.2521, 0, 0.249], ["Cr", "2a", 0, 0, 0], ["As", "4i", 0.1211, 0, 0.7844], ["As", "4i", 0.3796, 0, 0.7028]], "relaxed_in": "r²SCAN", "starting_structure": "a calculated one from the Alexandria database"}, "ground_state": {"method": "r²SCAN", "program": "our DFT code", "energy_above_hull_meV_per_atom": 121, "magnetic_order": "ferromagnetic", "kind_of_order_is_decided_in_this_method": false}, "notes_on_the_results": {"notes": ["Within 1.5 eV of the Fermi level the density of states, per eV and atom and averaged over about 0.1 eV, is highest (1.02) at +1.35 eV. Within 1.5 eV of the Fermi level it is lowest (0.34) at −0.15 eV.", "The remaining notes are on the crystal's structure and ground state.", "The magnetic order is undecided, since the lowest states are too close to rank with confidence."]}, "run_times": {"this_property": ["Our DFT code, r²SCAN single point with density of states (7 atoms, 847 k-points, 4,800-point k-mesh for the density of states, spin-polarised): 72 s on 16 vCPUs (AMD EPYC)."]}}